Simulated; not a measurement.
{"formula": "Ca4Cu2Au5", "space_group": "P2/m", "property": "electric field gradients and quadrupole couplings", "method": {"name": "r²SCAN", "program": "dft", "known_error": "These runs use's own PAW data, which differ from the ground state's."}, "notes": ["The gradients are for atoms at rest. Vzz is the tensor's principal value of largest size. A coupling is the size of eQVzz/h, for the isotope's tabulated quadrupole moment Q (Stone, IAEA, INDC(NDS)-0833, 2021). A site's number counts its element's sites in the structure's order.", "Spin–orbit coupling is left out, which can move the gradients at and beside Au. In our tests it moved some heavy elements' by next to nothing, and Bi's in Bi₂Se₃ by over half."], "caution": "Some of these results are doubtful; see the notes after them.", "values": {"sites": {"Ca1": {"Vzz_1e21_V_per_m2": 1.34, "asymmetry": 0.88, "isotope": "43Ca", "quadrupole_coupling_size_MHz": 1.32, "highest_NQR_line_MHz": 0.259}, "Ca2": {"Vzz_1e21_V_per_m2": -1.78, "asymmetry": 0.25, "isotope": "43Ca", "quadrupole_coupling_size_MHz": 1.75, "highest_NQR_line_MHz": 0.374}, "Cu": {"Vzz_1e21_V_per_m2": 5.32, "asymmetry": 0.18, "isotope": "63Cu", "quadrupole_coupling_size_MHz": 28.3, "highest_NQR_line_MHz": 14.2}, "Au1": {"Vzz_1e21_V_per_m2": 29.2, "asymmetry": 0.83, "Vzz_axis": "along b", "isotope": "197Au", "quadrupole_coupling_size_MHz": 386, "highest_NQR_line_MHz": 214}, "Au2": {"Vzz_1e21_V_per_m2": 23.8, "asymmetry": 0.69, "Vzz_axis": "along b", "isotope": "197Au", "quadrupole_coupling_size_MHz": 314, "highest_NQR_line_MHz": 169}, "Au3": {"Vzz_1e21_V_per_m2": 25.3, "asymmetry": 0.9, "Vzz_axis": "along b", "isotope": "197Au", "quadrupole_coupling_size_MHz": 334, "highest_NQR_line_MHz": 188}}}, "structure": {"cell": {"a": 7.206, "b": 4.004, "c": 8.363, "beta": 90.58}, "sites": [["Ca", "2m", 0.2441, 0, 0.6098], ["Ca", "2m", 0.2812, 0, 0.1309], ["Cu", "2n", 0.425, 0.5, 0.3753], ["Au", "1b", 0, 0.5, 0], ["Au", "2n", 0.072, 0.5, 0.3418], ["Au", "2n", 0.366, 0.5, 0.8671]], "relaxed_in": "r²SCAN", "starting_structure": "a calculated one from the Alexandria database"}, "ground_state": {"method": "r²SCAN", "program": "dft", "energy_above_hull_meV_per_atom": 70, "magnetic_order": "none"}, "notes_on_the_results": {"notes": ["By Löwdin's projections in the DFT code, Au1's d orbitals hold 9.73 electrons, and dxy + dx²−y² − (dxz + dyz)/2 − dz² is −0.03, with z along the axis of Vzz; Au2's d orbitals hold 9.73 electrons, and dxy + dx²−y² − (dxz + dyz)/2 − dz² is −0.01, with z along the axis of Vzz; Au3's d orbitals hold 9.72 electrons, and dxy + dx²−y² − (dxz + dyz)/2 − dz² is −0.01, with z along the axis of Vzz. These counts move charge from anions to cations, so they compare only between sites with like neighbours, and to about 0.03 electron. A positive imbalance makes Vzz more positive, but uneven p orbitals, which aren't counted, often outweigh it.", "The gradient at Au1, Au2 and Au3 is less sure than the known error says. Those of linear gold(I) were 11 to 38% too small, and those of square-planar gold(III) up to 1.9 mm/s off, most of all where the measured one is near zero.", "At Ca1, Ca2 and Cu, a coarser mesh of k-points may change the gradient by up to a quarter, or by 0.04 × 10²¹ V/m² where it is small.", "Where the asymmetry is near 1, Vzz's sign and axis say little."]}, "run_times": {"this_property": ["r²SCAN single point with electric field gradients (11 atoms, 792 k-points): 34 s on 16 vCPUs (Intel Xeon).", "r²SCAN single point with electric field gradients on a coarser k-mesh as a check (11 atoms, 360 k-points): 44 s on 4 vCPUs (Intel Xeon).", "r²SCAN single point (11 atoms, 360 k-points): 34 s on 16 vCPUs (Intel Xeon).", "Together these used 21 vCPU-minutes."]}}